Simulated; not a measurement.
{"formula": "Cu2ZnGeSe4", "space_group": "I-4", "property": "relaxed structure and ground state", "method": {"name": "vdW-DF-cx", "program": "VASP 6.6.1", "in_general": "The crystal is relaxed with density functional theory in VASP, a plane-wave PAW code, using vdW-DF-cx, a nonlocal van der Waals functional, with spin. DFT starts from a learned potential's guess (PET-MAD or PET-OMat) where that lies near the starting structure, and from the starting structure too where the guess goes far. A few collinear magnetic orders are tried wherever a moment survives, and the relaxation keeps the starting symmetry unless such an order lowers it. All this is at 0 K, for perfectly ordered crystals, without zero-point energy, spin–orbit coupling or a Hubbard U. VASP gives the energies, forces and stresses, and our own optimiser moves the atoms and the cell, with the stress corrected for the finite cutoff."}, "structure": {"cell": {"a": 5.597, "c": 11.1}, "sites": [["Cu", "2a", 0, 0, 0], ["Cu", "2c", 0, 0.5, 0.25], ["Zn", "2b", 0, 0, 0.5], ["Ge", "2d", 0, 0.5, 0.75], ["Se", "8g", 0.2435, 0.2467, 0.1249]], "relaxed_in": "vdW-DF-cx", "starting_structure": "a calculated one from the Open Quantum Materials Database", "before_relaxation": {"space_group": "I-4", "cell": {"a": 5.679, "c": 11.235}, "sites": [["Cu", "2a", 0, 0, 0], ["Cu", "2c", 0, 0.5, 0.25], ["Zn", "2b", 0, 0, 0.5], ["Ge", "2d", 0, 0.5, 0.75], ["Se", "8g", 0.2434, 0.2463, 0.1252]]}}, "values": {"volume_Å3_per_atom": 21.73, "density_g_per_cm3": 5.55, "formation_energy_eV_per_atom": -0.318, "band_gap_eV": 0.0, "magnetic_order": "none"}, "notes_on_the_results": {"notes": ["Relaxed Cu₂ZnGeSe₄: space group I-4, 8 atoms in the primitive cell, 21.73 Å³ per atom, 5.55 g/cm³", "Neighbours: Cu1 has 4 Se at 2.38 Å [CuSe₄ tetrahedron]. Cu2 has 4 Se at 2.41 Å [CuSe₄ tetrahedron]. Zn has 4 Se at 2.45 Å [ZnSe₄ tetrahedron]. Ge has 4 Se at 2.43 Å [GeSe₄ tetrahedron]. Se has 2 Cu at 2.38 and 2.41 Å, 1 Ge at 2.43 Å and 1 Zn at 2.45 Å. The shortest Cu–Cu distance is 3.94 Å, Cu–Zn 3.94 Å, Cu–Ge 3.94 Å and Zn–Ge 3.94 Å.", "Formation energy: −0.318 eV per atom, from fcc Cu (space group Fm-3m), hcp Zn (space group P6_3/mmc), Ge (space group Fd-3m) and trigonal Se (space group P3_121).", "Magnetism: no moments. No lower state came from starting with parallel spins.", "Band gap (vdW-DF-cx): none, or under 0.05 eV, as the valence and conduction bands touch or nearly do. They are at most 0.01 eV apart, and the search goes no further. The density of states at the Fermi level, averaged over about 0.1 eV, is under 0.02 per eV per atom."]}, "run_times": {"this_calculation": ["The learned potential PET-MAD, first guess at the structure, which DFT may not use (8 atoms): 13 s on 4 vCPUs (AMD EPYC).", "VASP, vdW-DF-cx single point, 4 runs (8 atoms): from 28 s (32 k-points, spin-polarised, light settings) to 79 s (128 k-points, spin-polarised, light settings) on 16 vCPUs, summing to 3.6 min.", "The learned potential PET-OMat, finite-difference Hessian to precondition DFT's relaxation (8 atoms): 11 s on 4 vCPUs (Intel Xeon).", "VASP, vdW-DF-cx relaxation (8 atoms, 128 k-points, 3 steps): 2.5 min on 16 vCPUs (AMD EPYC).", "VASP, vdW-DF-cx single point with band energies (8 atoms, 245 k-points, bands at 490 k-points): 4.4 min on 16 vCPUs (AMD EPYC).", "Together these used 2.8 vCPU-hours."]}}